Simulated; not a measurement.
{"fragment": "cyclo[CH(SiI3)CHCHCHCH]", "formula": "SiC5H5I3", "face": "TiSi(210)", "about": "Part of a network of reactions for the thermal atomic layer deposition of TiSi on itself. The slab was cut from the crystal at rev-vdW-DF2's lattice (a = 6.520, b = 3.632, c = 4.994 Å), and is 8.2 Å thick, with its lowest 56% of atoms held and Si outermost. In rev-vdW-DF2 it had the lowest surface energy of 38 endings of 9 low-index faces that aren't polar, each in its smallest cell, at chemical potentials midway between those of the film's equilibria with its two neighbouring solids. In rev-vdW-DF2's tests of this slab with Cl, CO and an adatom, a finer k-mesh than the energies' moved an energy of adsorption by up to 0.005 eV (0.3%), a wider cell (where the site was the same) by 0.006 eV (0.4%), and more held layers by 0.03 eV (1.6%), where the percentages are of those energies' mean size.", "method": "Plane-wave PAW DFT. rev-vdW-DF2 made the structures and vibrations, from starts that learned potentials proposed, and r²SCAN+rVV10, optB88-vdW and RPBE are single points on those structures. optB88-vdW is close kin to rev-vdW-DF2, so their agreement shows little, and RPBE has no dispersion, so it binds large fragments too weakly. A star marks what is adsorbed. Each fragment is alone in its cell on a clean face, where a film that grows is crowded and rough. Energies are electronic, with no zero-point energy unless they say so. The slab is Ti32Si32, with its lowest 36 atoms held, in a cell of 0.97 nm² by 27.5 Å, with a dipole correction. Its k-mesh is 2×2 shifted for structures and 3×3 shifted for energies, which are extrapolated from a Gaussian smearing of 0.2 eV. Each energy had a search for lower electronic states. rev-vdW-DF2's also tested for a magnet, and the other methods have spin only where it found one. Free molecules and solids were relaxed in rev-vdW-DF2 too, in cells and meshes of their own, and each method has one cutoff for them and the slab. Atoms count as bonded within 1.22 times the sum of their covalent radii plus 0.1 Å, and hollows of different stacking aren't told apart. Wavenumbers are with the slab held still, so by the reduced mass the stretch of a bond to one of its atoms is too low, by up to about half where that atom is much the lighter.", "search": "The learned potential PET-MAD relaxed 112 starts, which were made by bringing the free molecule down onto the face, and as that could put its centre on the slab, 72 more that were docked. It then tried 96 changes to the lowest. Another learned potential relaxed 144 more starts. DFT relaxed 5 of the proposed structures.", "known_errors": ["Against 9 binding energies of H, O and small molecules on Ru, Rh and Ir, derived from measurements, the mean absolute error was 0.33 eV (29% of the mean size) in rev-vdW-DF2, 0.49 (43%) in r²SCAN+rVV10, 0.33 (29%) in optB88-vdW and 0.29 (25%) in RPBE. In rev-vdW-DF2, all of them were too strong. RPBE's error is mostly that of NH₃ and two alkanes, which it binds too weakly or not at all. In rev-vdW-DF2, 7 differences between them of over 0.2 eV (0.61 on average) were 25% off, and 100% had the right sign. So rev-vdW-DF2 missed our pass mark (0.2 eV and 25%, with differences under 50% off and 85% right in sign). Trends between faces are barely tested. No measured case had a halogen, a precursor or a large ligand, or was on Mo or a compound.", "A random 75 early fragments were searched again, about three times as hard and from another seed. In rev-vdW-DF2 that found a state over 0.1 eV lower (3% of a mean formation energy) in 6 of them, by at most 0.8 eV. The larger ones among them had had about 50 to 65 starts on PET-MAD, where later ones have 112."], "first_starts_that_became_something_else_on_PET-MAD": {"cyclo[CH(SiI2)CHCHCHCH]* + I*": 7, "cyclo[CH(SiI)CHCHCHCH]* + 2 I*": 1}, "adsorption_energy_eV": {"reaction": "cyclo[CH(SiI3)CHCHCHCH](g) → cyclo[CH(SiI3)CHCHCHCH]*", "rev-vdW-DF2": -2.19, "r²SCAN+rVV10": -2.06, "optB88-vdW": -2.25, "RPBE": -0.33, "range": "1.92 eV, 112% of their mean size (0.19 eV without RPBE)", "signs": "agree"}, "formation_energy_eV": {"reaction": "3 HI(g) + SiH4(g) + 5 CH4(g) → cyclo[CH(SiI3)CHCHCHCH]* + 11 H2(g)", "rev-vdW-DF2": 1.62, "r²SCAN+rVV10": 2.44, "optB88-vdW": 1.47, "RPBE": 4.55, "range": "3.08 eV, 122% of their mean size (0.97 eV without RPBE)", "signs": "agree"}, "desorption": {"about": "Whole, by detailed balance with an ideal gas, assuming that every collision sticks with no barrier, on 15 sites a nm². It may react sooner. The adsorbate's atoms vibrate harmonically on a rigid slab, with imaginary modes and those under 50 cm⁻¹ raised to that, which understates the entropy of what is loosely bound.", "°C": [200, 300, 400], "rev-vdW-DF2_zero_point_change_on_adsorbing_eV": -0.01, "free_energy_of_adsorption_at_10_Pa_eV": {"rev-vdW-DF2": [-0.76, -0.48, -0.19], "r²SCAN+rVV10": [-0.62, -0.34, -0.05], "optB88-vdW": [-0.81, -0.53, -0.24]}, "log10_rate_constant_per_s": {"rev-vdW-DF2": [-4.5, -0.7, 2.1], "r²SCAN+rVV10": [-3.1, 0.6, 3.1], "optB88-vdW": [-5.1, -1.1, 1.7], "range": [2.0, 1.7, 1.4]}, "unbound_at_this_structure_or_too_weakly_bound_for_a_rate_in": ["RPBE"]}, "in_rev-vdW-DF2": {"bonded": "I to 1 Ti (×2); Si to 1 Si; I to 1 Si and 2 Ti", "bonds_to_the_slab_Å": {"I1–Ti(s)": [2.83], "Si2–Si(s)": [2.45], "I3–Ti(s)": [2.91, 2.99], "I3–Si(s)": [3.1], "I4–Ti(s)": [2.96]}, "own_bonds_Å": {"I1–Si2": 2.77, "Si2–I3": 2.82, "Si2–I4": 2.7, "Si2–C5": 1.99, "C5–C7": 1.47, "C7–C9": 1.37, "C9–C11": 1.45, "C5–C13": 1.49, "C11–C13": 1.37}, "bader_charge_e": -0.82, "bader_charges_e": {"I1": -0.46, "Si2": 1.01, "I3": -0.42, "I4": -0.42, "C5": -0.54, "C7": -0.05, "C9": -0.04, "C11": -0.03, "C13": -0.09}, "work_function_eV": {"clean": 4.59, "with_it": 4.36}, "d_band_centre_of_the_bonded_atoms_when_clean_eV": 1.02, "largest_move_of_a_slab_atom_Å": 0.25, "wavenumbers_cm-1": "27 30 43 47 64 65 77 81 85 96 102 112 126 149 163 214 283 400 557 645 708 745 806 810 879 893 913 941 992 1025 1073 1101 1201 1276 1372 1419 1522 3010 3104 3115 3128 3137", "poses_and_their_eV_above_it_on_the_structures_mesh": [["I to 1 Ti (×2); Si to 1 Si; I to 1 Si and 2 Ti", 0.0], ["I to 1 Ti; Si to 1 Si; I to 1 Si and 2 Ti; C to 1 Ti", 0.03], ["I to 2 Ti (×2); Si to 1 Si and 1 Ti; C to 1 Ti; C to 1 Si and 2 Ti; H to 1 Ti", 0.2], ["I to 1 Ti; Si to 1 Si and 1 Ti; I to 1 Si and 2 Ti; C to 1 Ti", 0.25]], "structure_Å": "I1 0.00 0.00 2.49; Si2 -1.02 -2.57 2.40; I3 -2.46 -4.93 1.85; I4 1.36 -3.86 2.55; C5 -1.79 -2.34 4.22; H6 -1.04 -1.71 4.72; C7 -2.18 -3.59 4.89; H8 -1.47 -4.29 5.34; C9 -3.54 -3.72 4.82; H10 -4.12 -4.56 5.20; C11 -4.09 -2.57 4.14; H12 -5.15 -2.42 3.93; C13 -3.08 -1.71 3.81; H14 -3.17 -0.74 3.33; Ti(s) -0.11 -0.10 -0.34; Si(s) -1.73 -2.16 0.09; Si(s) -3.40 -6.01 -0.90; Ti(s) -1.09 -4.83 -0.81; Ti(s) -3.89 -3.57 -0.30; Ti(s) 2.07 -4.58 -0.23"}, "run_times": ["a search for a fragment's poses with the learned potential PET-MAD (78 atoms): 1,090 s on 16 vCPUs (AMD EPYC).", "relaxations with a learned potential, and not DFT (78 atoms): 18 s on one shared H100.", "rev-vdW-DF2 relaxation of a slab, 6 runs (64 to 78 atoms): 52 to 340 s each on 16 vCPUs (AMD EPYC, Intel Xeon).", "rev-vdW-DF2 single point on a slab, with a search for lower electronic states, 4 runs (64 to 78 atoms): 33 to 312 s each on 16 vCPUs (AMD EPYC, Intel Xeon).", "r²SCAN+rVV10 single point on a slab, with a search for lower electronic states, 2 runs (64 to 78 atoms): 89 to 240 s each on 16 vCPUs (AMD EPYC, Intel Xeon).", "optB88-vdW single point on a slab, with a search for lower electronic states, 2 runs (64 to 78 atoms): 43 to 60 s each on 16 vCPUs (AMD EPYC, Intel Xeon).", "RPBE single point on a slab, with a search for lower electronic states, 2 runs (64 to 78 atoms): 33 to 66 s each on 16 vCPUs (AMD EPYC).", "rev-vdW-DF2 force constants of an adsorbate by finite differences in the DFT code, 3 runs (78 atoms): 452 to 1,199 s each on 16 vCPUs (AMD EPYC, Intel Xeon)."]}